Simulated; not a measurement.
{"formula": "Eu3Cu2Zn2P4", "space_group": "P-3m1", "property": "plasma frequency and Fermi velocity", "method": {"name": "r²SCAN", "program": "Our DFT code and BoltzTraP2 26.3.1", "known_error": "In our tests on 28 metals, its plasma frequencies missed the measured ones by 13% in the median and were mostly too high, most of all in the magnets Fe and FeSn, at 1.7 and 2.6 times the measured."}, "notes": ["BoltzTraP2 interpolated the bands from 850 irreducible k-points. The sums over the Fermi surface are at 300 K, without spin–orbit coupling. The plasma frequency is Drude's, unscreened. All electrons are taken to have one mean free path λ, which isn't calculated. Correlations that make electrons heavier are left out.", "These are the figures of the magnetic order that is given, and can change much with that order.", "The remaining notes are on the crystal's structure and ground state.", "r²SCAN puts Eu's filled 4f levels too high, which narrows the gap of a compound of divalent Eu or closes it, and its volume can be 5% too small.", "r²SCAN can choose the wrong magnetic order in a metal."], "caution": "The crystal's structure or ground state is in some doubt; see the notes after the results.", "structure": {"cell": {"a": 4.045, "c": 15.14}, "sites": [["Eu", "1a", 0, 0, 0], ["Eu", "2c", 0, 0, 0.2715], ["Cu", "2d", "1/3", "2/3", 0.1361], ["Zn", "2d", "1/3", "2/3", 0.5608], ["P", "2d", "1/3", "2/3", 0.3947], ["P", "2d", "1/3", "2/3", 0.8637]], "relaxed_in": "r²SCAN", "starting_structure": "a measured one from the Crystallography Open Database"}, "values": {"plasma_frequency_eV": 1.31, "rms_fermi_velocity_1e5_m_per_s": 2.36, "resistivity_times_mean_free_path_1e-16_ohm_m2": 73.1, "lowest_plasma_frequency_eV": 0.65, "highest_plasma_frequency_eV": 1.53, "resistivity_times_mean_free_path_along_best_axis_1e-16_ohm_m2": 54.0, "resistivity_times_mean_free_path_along_worst_axis_1e-16_ohm_m2": 250, "spin_polarisation_of_current_percent": 100}, "ground_state": {"method": "r²SCAN", "program": "our DFT code", "energy_above_hull_meV_per_atom": 0, "magnetic_order": "ferromagnetic", "kind_of_order_is_decided_in_this_method": false}, "repeats": [{"of": "a sum over the Fermi surface", "report": ["Fermi surface at 300 K, on the structure that our DFT code relaxed, by BoltzTraP2 on VASP's bands in r²SCAN without spin–orbit coupling.", "The plasma frequency is 1.59 eV in the ab plane and 0.66 along c, with a root mean square of 1.35. The root-mean-square velocity is 2.28 × 10⁵ m/s.", "With one mean free path for all electrons, the resistivity times that path is 49.3 × 10⁻¹⁶ Ω m² in the ab plane and 231 along c, with a harmonic mean of 66.8.", "The mean plasma frequency is 1.35 eV for the majority spin and 0.03 eV for the minority spin, which add in squares. In this sum the two have 0.26 and 0.00 states per eV and atom. With one relaxation time, the current's spin polarisation is 100%, in favour of the majority spin.", "Each run chooses its own uniform k-mesh, which here has 24,300 points, so part of any difference from another run may be the mesh's.", "r²SCAN puts europium's filled 4f states too high, so the real crystal may be a semiconductor, with no Fermi surface."], "run_times": {"this_calculation": ["BoltzTraP2, band interpolation and Boltzmann transport, 5 runs (11 atoms): from 9 s (30 bands, 49 irreducible k-points) to 62 s (31 bands, 2,189 irreducible k-points) on 4 vCPUs, summing to 1.7 min."]}}], "notes_on_the_results": {"notes": ["The plasma frequency is 1.53 eV in the ab plane and 0.65 along c, with a root mean square of 1.31.", "The resistivity times λ is 54.0 × 10⁻¹⁶ Ω m² in the ab plane and 250 along c, with a harmonic mean of 73.1.", "The mean plasma frequency is 1.31 eV for the majority spin and 0.03 eV for the minority spin, which add in squares. In these sums the two spins have 0.23 and 0.00 states per eV and atom. With one relaxation time, the current's spin polarisation is 100%, in favour of the majority spin.", "The remaining notes are on the crystal's structure and ground state.", "Its volume ends 5% smaller than in the measured structure from which it began, which is beyond the usual error.", "The magnetic order is undecided, since the lowest states are too close to rank with confidence."]}, "run_times": {"this_property": ["Our DFT code, r²SCAN single point with band energies, 8 runs (11 atoms, 576 k-points, spin-polarised): from 14 s (bands at 49 k-points) to 40 s (bands at 425 k-points) on 16 vCPUs (AMD EPYC), summing to 4.1 min.", "BoltzTraP2, band interpolation and Boltzmann transport, 4 runs (11 atoms, 30 bands): from 8 s (49 irreducible k-points) to 15 s (850 irreducible k-points) on 4 vCPUs (Intel Xeon), summing to 40 s.", "Together these used 69 vCPU-minutes."]}}